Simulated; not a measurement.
{"formula": "Cr2MnAuN", "space_group": "Pmm2", "property": "altermagnetism and spin splitting", "method": {"name": "r²SCAN", "program": "dft", "known_error": "Its classing of a given order agreed with a second analysis for all 137 antiferromagnets in our tests, so it is as sure as the calculated order and structure."}, "notes": ["The values leave out spin–orbit coupling.", "The remaining notes are on the crystal's structure and ground state.", "r²SCAN can give a metal moments that are too large, or that the real one lacks, and can choose the wrong order.", "r²SCAN's large moments on Cr made several metals' volumes over 5% too large in our tests.", "r²SCAN puts the magnetic metals Cr, Fe and Co too low in energy beside many of their compounds, so this crystal's energy above the hull may be too high."], "structure": {"cell": {"a": 3.999, "b": 4.029, "c": 4.034}, "sites": [["Cr", "1a", 0, 0, 0], ["Cr", "1c", 0.5, 0, 0.4656], ["Mn", "1b", 0, 0.5, 0.5232], ["Au", "1d", 0.5, 0.5, 0.994], ["N", "1a", 0, 0, 0.5036]], "relaxed_in": "r²SCAN", "starting_structure": "a calculated one from the Alexandria database"}, "values": {"is_altermagnet": false, "largest_spin_moment_within_a_sphere_μB": 3.36}, "ground_state": {"method": "r²SCAN", "program": "dft", "energy_above_hull_meV_per_atom": 12, "magnetic_order": "antiferromagnetic"}, "notes_on_the_results": {"notes": ["In the calculated order, spins are opposed in all of the Cr1–Cr2 pairs at 2.74 Å and in all of the Cr1–Mn pairs at 2.79 Å. An element's sites are numbered as they come in the structure. The real crystal's pattern can be another.", "It isn't an altermagnet, since a translation takes one spin's atoms to the other's, which makes the two spins' bands the same at every k-point. None of the orders that were searched is one.", "The remaining notes are on the crystal's structure and ground state.", "The crystal's relaxation began in space group P4/mmm with 5 atoms in the primitive cell, and didn't keep that symmetry."]}}